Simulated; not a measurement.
{"material": "amorphous Hf₈₃Ta₁₇ oxide", "nominal_atomic_percent": {"Hf": 26.9, "O": 67.59, "Ta": 5.51}, "how_its_cells_were_made": "The learned potential PET-MAD-S 1.6 cooled 6 melts of about 101 atoms (starting temperature 4100 to 4500 K) at 91 to 99 K/ps, with its pressure corrected to DFT's, to 45% of their starting temperature, and then to 300 K in a few ps. VASP, in r²SCAN+rVV10 without spin, then relaxed each glass's atoms and volume at 0 K. Springs kept the hot anions from pairing. So fast a quench leaves more disorder than a real glass has, and the composition may really crystallise or unmix.", "cell": "Number 1 of 6. One cell's values scatter about the glass's.", "atoms_in_the_cell": {"Hf": 27, "O": 69, "Ta": 6}, "structure": {"method": "A learned potential's quench, last relaxed in r²SCAN+rVV10 by our DFT code.", "cubic_cell_side_angstrom": 10.836, "positions_angstrom": {"Hf": [[0.13, 8.39, 0.73], [4.68, 7.21, 7.24], [6.25, 4.22, 8.14], [8.46, 10.76, 4.55], [9.04, 4.91, 0.11], [3.4, 8.22, 2.68], [8.86, 2.67, 2.36], [6.58, 1.77, 10.29], [2.8, 4.01, 7.05], [8.64, 7.94, 7.32], [3.94, 2.24, 2.91], [0.7, 3.5, 4.73], [5.81, 9.99, 1.91], [0.88, 0.59, 6.61], [6.25, 7.0, 10.32], [6.37, 5.69, 2.52], [9.77, 4.47, 7.68], [1.04, 5.7, 2.1], [1.07, 2.46, 1.62], [6.52, 8.04, 4.67], [3.91, 4.44, 0.01], [3.84, 5.05, 4.33], [1.44, 5.94, 9.23], [9.11, 5.61, 4.59], [1.39, 8.84, 8.21], [7.74, 9.76, 9.94], [3.04, 0.38, 0.44]], "O": [[10.67, 2.31, 3.35], [8.19, 8.96, 5.58], [4.88, 1.0, 1.64], [2.47, 8.71, 4.49], [1.35, 1.66, 10.52], [4.98, 4.07, 2.73], [7.0, 9.75, 3.52], [7.1, 2.32, 8.36], [7.12, 0.23, 0.69], [1.24, 7.84, 10.09], [4.98, 8.62, 8.74], [6.36, 8.78, 0.32], [9.8, 3.89, 5.63], [10.07, 1.44, 1.09], [7.79, 6.85, 3.65], [8.74, 0.89, 9.69], [2.06, 5.44, 0.35], [7.54, 6.1, 0.75], [3.22, 2.84, 0.91], [4.77, 0.44, 6.78], [4.74, 8.67, 5.75], [4.56, 2.9, 7.52], [2.8, 10.05, 7.13], [6.62, 3.69, 6.17], [5.5, 6.11, 4.35], [3.77, 9.41, 1.1], [8.05, 4.75, 8.97], [0.54, 9.38, 6.21], [5.41, 5.98, 8.79], [6.4, 0.01, 8.9], [8.04, 4.42, 3.07], [5.44, 7.83, 2.66], [7.88, 1.41, 3.38], [10.17, 9.99, 3.66], [4.95, 1.06, 4.44], [7.79, 7.79, 9.2], [10.78, 5.09, 3.63], [2.61, 7.24, 7.95], [1.5, 2.5, 6.43], [5.55, 3.55, 10.04], [10.24, 6.54, 1.08], [1.16, 7.95, 2.44], [8.92, 6.0, 6.6], [6.63, 7.25, 6.65], [4.2, 5.42, 6.46], [10.55, 7.72, 8.03], [1.05, 10.21, 0.6], [4.49, 0.99, 9.91], [0.42, 10.83, 8.54], [2.92, 6.22, 2.94], [10.57, 4.02, 1.25], [9.58, 9.58, 10.81], [2.33, 1.02, 2.33], [4.01, 3.12, 5.03], [2.06, 4.89, 5.33], [10.37, 7.27, 4.74], [0.94, 4.83, 7.58], [9.75, 2.47, 7.95], [7.97, 3.13, 0.54], [8.65, 9.95, 7.97], [4.31, 9.87, 3.46], [7.27, 1.0, 6.09], [2.14, 0.46, 4.98], [9.78, 0.72, 6.06], [5.0, 5.96, 0.77], [2.8, 10.05, 9.52], [3.02, 4.59, 9.02], [10.44, 5.18, 9.56], [2.1, 3.67, 3.02]], "Ta": [[3.75, 10.35, 5.21], [8.5, 1.05, 7.65], [0.5, 8.75, 4.43], [10.63, 0.48, 10.4], [5.52, 2.15, 6.0], [4.42, 10.41, 8.54]]}}, "density": {"method": "The volume that VASP's r²SCAN+rVV10 gave after the learned potential's quench.", "known_error": "It was 4% from the measured density (root mean square) in 45 oxide glasses and dense films.", "g_per_cm3": 9.15}, "thermal_conductivity": {"method": "Calculated by the harmonic theory of Allen and Feldman, in r²SCAN+rVV10 without spin, by our plane-wave PAW DFT code. That relaxed the cell's atoms again at its volume, to 0.003 eV/Å, and found its force constants by perturbation theory, at 500 eV and Γ. They were interpolated to 4×4×4 wavevectors, with the long-ranged forces of the Born charges. A mode's diffusivity sums its couplings to the others by the heat flux, and we gave that sum's delta function a Gaussian's standard deviation of 1.1 meV, which is four spacings of the lower half of the modes. The modes have Bose–Einstein statistics, and the structure is frozen at every temperature. Anharmonicity, the long free paths of sound waves, any electrons' heat and a film's interfaces are left out.", "known_error": "It usually reads low, and it failed its check on films. For about 55 bulk oxide glasses at room temperature, it gave a median 0.8 of the measured value, and 0.65 to 1.1 for eight in ten. About a quarter of those were measured as diffusivities, which we multiplied by our own heat capacities. For 19 oxide and nitride films the median was 0.8 too, but that range was 0.5 to 1.6, and it predicted the changes between one laboratory's films no better than assuming none. In–Zn and In–Ga–Zn oxides read 0.45 to 0.75, and no oxide of Hf or Zr could be checked. Other temperatures are nearly unchecked, and the cold values can be much lower still, as Si₃N₄'s was at 100 K.", "at_300_k_w_per_m_k": 0.848, "along_x_y_and_z_at_300_k_w_per_m_k": [0.853, 0.85, 0.842], "by_temperature_w_per_m_k": {"100 K": 0.417, "150 K": 0.574, "200 K": 0.694, "250 K": 0.783, "300 K": 0.848, "400 K": 0.93, "500 K": 0.977, "600 K": 1.0}}, "dielectric_response": {"method": "Perturbation theory in r²SCAN+rVV10 by our DFT code, on a shifted 2×2×2 mesh, with the ions' part from the harmonic modes at Γ. One soft mode can dominate that part in a cell.", "known_error": "These weren't themselves checked against measurements. In 356 oxide cells both constants were a median 2% above those of a method in VASP, whose static constant erred by about 25% against measured oxides. That one was 1.6 to 1.8 times too high for five of nine films with much La or Zr, and only 0.4 to 0.6 of the four highest measured constants, those of Nb₂O₅, SrTa₂O₆, LaLuO₃ and a bismuth borate.", "electronic_dielectric_constant": 4.4, "static_dielectric_constant": 18.7, "mean_born_charges_e": {"Hf": 5.08, "O": -2.48, "Ta": 5.65}}, "run_times": ["r²SCAN+rVV10 relaxation, perturbation theory with a field and Allen–Feldman sums in our DFT code (102 atoms): 863 s on 16 vCPUs (AMD EPYC)."]}